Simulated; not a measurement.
{"formula": "C13H16O4S2", "space_group": "P2_1", "property": "Bader charges", "method": {"name": "r²SCAN+rVV10, with Bader's analysis of the density", "program": "our DFT code", "known_error": "In our tests on over 100 crystals, our DFT code's and VASP's mean charges of an element differed by 0.01 e in the median, and by about 0.3 e at most, in perchlorates, where our DFT code's match a calculation with all the electrons."}, "notes": ["Sites are numbered by element in the order of the structure's list, and are given only where an element's atoms differ by 0.05 e or more.", "A Bader charge is not an oxidation state: in a salt it's usually smaller, and in an alloy it also counts how the atoms share the space.", "Our own script averages the atoms' charges, and gives any maximum of the density on a bond between two like atoms of a non-metal or metalloid to those atoms.", "The remaining notes are on the crystal's structure and ground state.", "In a crystal of molecules, the gap in r²SCAN+rVV10 was typically 35 to 45% narrower than by G₀W₀ in our tests."], "structure": {"cell": {"a": 9.822, "b": 5.76, "c": 12.212, "beta": 104.16}, "sites": [["C", "2a", 0.0095, 0, 0.3153], ["C", "2a", 0.0232, 0.8528, 0.7951], ["C", "2a", 0.0427, 0.139, 0.2324], ["C", "2a", 0.0914, 0.5713, 0.6293], ["C", "2a", 0.1223, 0.9279, 0.7393], ["C", "2a", 0.1564, 0.7854, 0.6575], ["C", "2a", 0.2673, 0.4228, 0.9605], ["C", "2a", 0.3263, 0.5098, 0.2768], ["C", "2a", 0.377, 0.5261, 0.1854], ["C", "2a", 0.4321, 0.4081, 0.3739], ["C", "2a", 0.4528, 0.8136, 0.6819], ["C", "2a", 0.4685, 0.5538, 0.7017], ["C", "2a", 0.4734, 0.9462, 0.7951], ["H", "2a", 0.0031, 0.4611, 0.1405], ["H", "2a", 0.0629, 0.8363, 0.3382], ["H", "2a", 0.119, 0.0785, 0.188], ["H", "2a", 0.1198, 0.4635, 0.5657], ["H", "2a", 0.1714, 0.0964, 0.7575], ["H", "2a", 0.1999, 0.2902, 0.9833], ["H", "2a", 0.2179, 0.4976, 0.8783], ["H", "2a", 0.2238, 0.5675, 0.2831], ["H", "2a", 0.3711, 0.3539, 0.9617], ["H", "2a", 0.3903, 0.4877, 0.7437], ["H", "2a", 0.3879, 0.273, 0.4178], ["H", "2a", 0.4048, 0.0978, 0.7884], ["H", "2a", 0.4277, 0.0207, 0.2431], ["H", "2a", 0.4528, 0.8361, 0.862], ["H", "2a", 0.4583, 0.4587, 0.6231], ["H", "2a", 0.4707, 0.5451, 0.4358], ["O", "2a", 0.1498, 0.7277, 0.0693], ["O", "2a", 0.2737, 0.1301, 0.5764], ["O", "2a", 0.2719, 0.7407, 0.487], ["O", "2a", 0.3786, 0.8264, 0.0281], ["S", "2a", 0.2867, 0.6537, 0.0588], ["S", "2a", 0.2842, 0.88, 0.5876]], "relaxed_in": "r²SCAN+rVV10", "starting_structure": "a measured one from the Crystallography Open Database"}, "values": {"mean_charges_e": {"C": -0.07, "H": 0.08, "O": -1.38, "S": 2.62}, "charges_of_unlike_sites_e": {"C1": -0.03, "C2": -0.03, "C3": -0.04, "C4": -0.02, "C5": -0.03, "C6": -0.23, "C7": -0.22, "C8": 0.0, "C9": -0.25, "C10": 0.0, "C11": -0.08, "C12": -0.02, "C13": 0.01, "H1": 0.1, "H2": 0.08, "H3": 0.08, "H4": 0.12, "H5": 0.07, "H6": 0.09, "H7": 0.09, "H8": 0.12, "H9": 0.11, "H10": 0.02, "H11": 0.07, "H12": 0.04, "H13": 0.04, "H14": 0.08, "H15": 0.05, "H16": 0.07, "S1": 2.65, "S2": 2.59}, "mean_basin_volumes_Å3": {"C": 10.4, "H": 6.4, "O": 19.0, "S": 6.8}}, "ground_state": {"method": "r²SCAN+rVV10", "program": "our DFT code", "energy_above_hull_meV_per_atom": 204, "magnetic_order": "none"}, "notes_on_the_results": {"notes": ["The basins leave out 2% of the cell, where the density is under 0.001 electrons per bohr³."]}, "run_times": {"this_property": ["Our DFT code, r²SCAN+rVV10 single point with Bader charges (70 atoms, 60 k-points): 46 s on 16 vCPUs (AMD EPYC)."]}}